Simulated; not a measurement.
{"formula": "HfCo6Ga5", "space_group": "Cmmm", "property": "orbital make-up of the electronic states", "method": {"name": "r²SCAN, with Löwdin's projections of the states", "program": "our DFT code", "known_error": "In our tests on 61 crystals, our DFT code and VASP agreed within 0.05 eV on a centre and 1 point on a share nine times in ten, but another choice of orbitals often changes a share by 10 to 60% of itself, and typically moves a centre by 0.1 eV, or by 0.3 for an early metal's d and 0.7 for a metal's p."}, "notes": ["Our DFT code projects the states on free atoms' orbitals, made orthogonal by Löwdin's method, and our own script averages over energy, so counts and shares are approximate.", "A shell's centre is the mean energy of the middle 80% of its filled states, over all its element's atoms, and its marks are the means around their 10% and 90% points. Its count includes its share of the bonds, so a formally empty shell has one too.", "Energies are from the Fermi level, and states are counted down to −12 eV, or −17 for Hf 5d, Ga 4s and Ga 4p. A shell may have gaps between its marks, so its centre is a mean and needn't be a level. Weight in a distant band can pull a mark far out, and the centre too.", "Densities of states are of both spins, and are converged to about 5%, except beside narrow peaks and in dips. Those at the Fermi level are averaged over about 0.1 eV, so beside a steep edge they take in its tail.", "The rest of the states lies in shells that aren't named, such as most elements' outer s, or in no orbital, as between the atoms. Most metals' empty p shells aren't projected on, so their neighbours' counts and shares take in part of that weight.", "These states are calculated without spin–orbit coupling, which would split Hf 5d.", "The remaining notes are on the crystal's structure and ground state.", "r²SCAN puts the magnetic metals Cr, Fe and Co too low in energy beside many of their compounds, so one that has been made can seem unstable, most of all where that element is among its competing phases.", "r²SCAN can give a metal moments that are too large, or that the real one lacks, and can choose the wrong order."], "structure": {"cell": {"a": 4.155, "b": 12.476, "c": 5.714}, "sites": [["Hf", "2a", 0, 0, 0], ["Co", "4l", 0, 0.5, 0.2647], ["Co", "8n", 0, 0.1707, 0.2562], ["Ga", "2d", 0, 0, 0.5], ["Ga", "4i", 0, 0.3345, 0], ["Ga", "4j", 0, 0.3344, 0.5]], "relaxed_in": "r²SCAN", "starting_structure": "a calculated one from the Alexandria database"}, "values": {"filled_shells": {"Hf 5d": {"electrons_per_atom": 3.2, "centre_eV": -3.21, "lower_mark_eV": -6.8, "upper_mark_eV": -1.3}, "Co 3d": {"electrons_per_atom": 8.0, "centre_eV": -2.02, "lower_mark_eV": -3.9, "upper_mark_eV": -0.9}, "Ga 4s": {"electrons_per_atom": 1.1, "centre_eV": -7.69, "lower_mark_eV": -10.5, "upper_mark_eV": -4.0}, "Ga 4p": {"electrons_per_atom": 2.4, "centre_eV": -4.34, "lower_mark_eV": -8.7, "upper_mark_eV": -1.5}}, "states_at_the_fermi_level_per_eV_per_atom": 0.28, "mean_states_per_eV_per_atom_in_ranges_from_the_fermi_level": {"−1.5 to 0 eV": 1.06, "−0.3 to 0 eV": 0.28, "0 to 0.3 eV": 0.29, "0 to 1.5 eV": 0.48}, "shares_at_the_fermi_level_percent": {"Co 3d": 65, "Ga 4p": 18, "Hf 5d": 6, "Ga 4s": 3, "the rest": 8}, "states_at_the_fermi_level_per_eV_per_atom_of_its_element": {"Hf 5d": 0.19, "Co 3d": 0.36, "Ga 4s": 0.018, "Ga 4p": 0.12}}, "ground_state": {"method": "r²SCAN", "program": "our DFT code", "energy_above_hull_meV_per_atom": 22, "magnetic_order": "antiferromagnetic"}, "notes_on_the_results": {"notes": ["Within 1.5 eV of the Fermi level the density of states, per eV and atom and averaged over about 0.1 eV, is highest (2.00) at −1.25 eV. It stays above half of that from −2.93 to −0.73 eV, which reaches beyond those 1.5 eV. Within 1.5 eV of the Fermi level it is lowest (0.27) at −0.10 eV."]}, "run_times": {"this_property": ["Our DFT code, r²SCAN single point with density of states (12 atoms, 486 k-points, 3,468-point k-mesh for the density of states, spin-polarised): 4.6 min on 16 vCPUs (AMD EPYC)."]}}